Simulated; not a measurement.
{"formula": "Ba3Sr7Ga4", "space_group": "C2/m", "property": "electric field gradients and quadrupole couplings", "method": {"name": "r²SCAN", "program": "dft", "known_error": "In our tests on 74 crystals, none a known magnet or with a U, 83 quadrupole couplings lay typically 10% from the measured ones, but small ones can be far off, and in four salts with nearly degenerate d orbitals Fe's Mössbauer splittings were mostly 1.6 to 3 times too large."}, "notes": ["The gradients are for atoms at rest. Vzz is the tensor's principal value of largest size. A coupling is the size of eQVzz/h, for the isotope's tabulated quadrupole moment Q (Stone, IAEA, INDC(NDS)-0833, 2021). A site's number counts its element's sites in the structure's order.", "The gradients are those of the magnetic state, whose order, uneven filling of the orbitals or slight distortion can give a site a gradient or an asymmetry that the structure's symmetry forbids. Where it makes a site's atoms differ, the largest is given. An NQR line leaves out the hyperfine field of that order, which would split it."], "caution": "The crystal's structure or ground state is in some doubt; see the notes after the results.", "structure": {"cell": {"a": 19.64, "b": 5.579, "c": 12.918, "beta": 125.46}, "sites": [["Ba", "2a", 0, 0, 0], ["Ba", "4i", 0.3074, 0, 0.2888], ["Sr", "2c", 0, 0, 0.5], ["Sr", "4i", 0.171, 0, 0.4098], ["Sr", "4i", 0.305, 0, 0.9587], ["Sr", "4i", 0.4905, 0, 0.7321], ["Ga", "4i", 0.1024, 0, 0.8292], ["Ga", "4i", 0.3187, 0, 0.7208]], "relaxed_in": "r²SCAN", "starting_structure": "a calculated one from the Alexandria database"}, "values": {"sites": {"Ba1": {"Vzz_1e21_V_per_m2": -5.11, "asymmetry": 0.54, "isotope": "137Ba", "quadrupole_coupling_size_MHz": 29.2, "highest_NQR_line_MHz": 15.3}, "Ba2": {"Vzz_1e21_V_per_m2": 8.42, "asymmetry": 0.36, "isotope": "137Ba", "quadrupole_coupling_size_MHz": 48.0, "highest_NQR_line_MHz": 24.5}, "Sr1": {"Vzz_1e21_V_per_m2": -7.95, "asymmetry": 0.33, "isotope": "87Sr", "quadrupole_coupling_size_MHz": 58.6, "highest_NQR_line_MHz": 9.68}, "Sr2": {"Vzz_1e21_V_per_m2": 5.75, "asymmetry": 0.09, "isotope": "87Sr", "quadrupole_coupling_size_MHz": 42.4, "highest_NQR_line_MHz": 7.07}, "Sr3": {"Vzz_1e21_V_per_m2": -2.21, "asymmetry": 0.27, "isotope": "87Sr", "quadrupole_coupling_size_MHz": 16.3, "highest_NQR_line_MHz": 2.71}, "Sr4": {"Vzz_1e21_V_per_m2": 6.04, "asymmetry": 0.19, "isotope": "87Sr", "quadrupole_coupling_size_MHz": 44.6, "highest_NQR_line_MHz": 7.41}, "Ga1": {"Vzz_1e21_V_per_m2": -3.61, "asymmetry": 0.74, "Vzz_axis": "along b", "isotope": "69Ga", "quadrupole_coupling_size_MHz": 14.9, "highest_NQR_line_MHz": 8.13}, "Ga2": {"Vzz_1e21_V_per_m2": -4.62, "asymmetry": 0.66, "Vzz_axis": "along b", "isotope": "69Ga", "quadrupole_coupling_size_MHz": 19.1, "highest_NQR_line_MHz": 10.2}}}, "ground_state": {"method": "r²SCAN", "program": "dft", "energy_above_hull_meV_per_atom": 75, "magnetic_order": "ferromagnetic"}, "notes_on_the_results": {"notes": ["By Löwdin's projections, Ga1's p orbital along the axis of Vzz holds 0.92 electrons, and the two across it 0.84 each on average; Ga2's p orbital along the axis of Vzz holds 0.91 electrons, and the two across it 0.82 each on average. These counts move charge from anions to cations, so they compare only between sites with like neighbours, and to about 0.03 electron. In our tests an imbalance of under 0.2 electron followed the gradient poorly.", "At Ba1, Ba2, Sr1, Sr2, Sr3 and Sr4, a coarser mesh of k-points may change the gradient by up to a quarter, or by 0.04 × 10²¹ V/m² where it is small.", "The remaining notes are on the crystal's structure and ground state.", "DFT often gives a metal weak moments that the real one lacks, so this one's may not be real."]}, "run_times": {"this_property": ["r²SCAN single point with electric field gradients, 2 runs (14 atoms, spin-polarised): 3.0 min (160 k-points) and 4.2 min (375 k-points) on 16 vCPUs (AMD EPYC).", "r²SCAN single point (14 atoms, 192 k-points, spin-polarised): 2.3 min on 16 vCPUs (AMD EPYC).", "Together these used 2.5 vCPU-hours."]}}